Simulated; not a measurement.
{"formula": "CsTl2PuI6", "space_group": "P1", "property": "relaxed structure and formation energy", "method": {"name": "r²SCAN+rVV10", "program": "dft", "known_error": "On compounds of Pa to Cm in our tests, with or without rVV10, it missed over 50 measured formation enthalpies by 0.07 to 0.08 eV per atom and 147 volumes by 2.2% on average."}, "notes": ["A learned potential took the relaxation's first steps, and DFT finished it. No distortion of lower symmetry was looked for, except any that an order of spins or orbitals brings, so the crystal may be unstable against one.", "The values with spin–orbit coupling rest on a further run, with no atom moved and the spins started along c. All the others leave it out. With Pa to Cm we haven't tested the coupling's effect on the formation energy against measurement, and it can differ much between functionals and between programs.", "The hull is built from a list of measured and predicted phases of these elements, in the same method. Most of those were relaxed by a learned potential and then loosely by DFT, which in a few left the potential's cell as it was.", "In our tests the cohesive energies of Th to Cm missed by up to 1 eV per atom.", "Without spin–orbit coupling, which lowers free atoms of Tl, Pb, Bi and Po, the cohesive energy is too high.", "The density takes Pu's mass number as 244.", "A label such as Cs1 counts that element's sites, in the structure's order.", "The formation energy is relative to bcc Cs, hcp Tl, distorted δ-Pu (not its usual form, antiferromagnetic in r²SCAN+rVV10, unlike the real metal) and solid I₂.", "Our list of phases has no other structure of this formula, so none was compared.", "A partly filled 5f shell has several states in r²SCAN, and a calculation can end in one that is up to 0.1 eV per atom above the lowest, with another gap and another ranking of the magnetic orders. An order of the 5f electrons can distort a crystal far more here than it really does: in our tests it strained a cubic one by 3.5%.", "The moments on plutonium are the spins alone, without the orbital moment, which opposes the spin and is usually as large or larger. The real moments on plutonium, and their order, may be quite different, or they may vanish. With five 5f electrons plutonium's real moment is about 1 μB at most, and with six it is zero, so a larger spin here doesn't mean a larger real moment.", "Plutonium has no stable isotope, so this crystal is radioactive.", "With spin–orbit coupling a gap in r²SCAN+rVV10 is usually too narrow, so it needn't be nearer the real one than the gap without.", "r²SCAN+rVV10 can choose the wrong magnetic order, or give one to a crystal that really has none."], "caution": "Some of these results are doubtful; see the notes after them.", "values": {"formation_energy_eV_per_atom": -1.178, "energy_above_hull_meV_per_atom": 53, "cohesive_energy_eV_per_atom": 2.97, "band_gap_eV": 1.03, "gap_is_direct": true, "least_direct_gap_eV": 1.03, "density_g_per_cm3": 5.27, "volume_Å3_per_atom": 48.75, "magnetic_order": "ferrimagnetic", "kind_of_order_is_decided_in_this_method": false, "net_moment_μB_per_formula_unit": 0.0, "formation_energy_with_spin_orbit_eV_per_atom": -1.124, "band_gap_with_spin_orbit_eV": 0.84, "dimensions_of_bonding": 3, "is_polar": true, "nearest_neighbours_Å": {"Pu–I": 3.09, "Tl–I": 3.39, "Cs–I": 3.72}, "neighbours": {"Cs1 and Cs2": "6 I at 3.72 to 3.94 Å [CsI₆ octahedron, angles 76 to 114°]", "Tl1 and Tl2": "6 I at 3.39 to 3.51 Å [TlI₆ octahedron, angles 73 to 110°]", "Tl3": "6 I at 3.45 to 3.50 Å", "Tl4": "6 I at 3.39 to 3.51 Å [TlI₆ octahedron, angles 75 to 105°]", "Pu1 and Pu2": "6 I at 3.09 to 3.13 Å [PuI₆ octahedron, angles 83 to 102°]", "I1, I2, I3, I4, I5, I6, I7, I8, I9, I10, I11 and I12": "1 Pu at 3.09 to 3.13 Å, 2 Tl at 3.39 to 3.51 Å and 1 Cs at 3.72 to 3.94 Å"}, "lowest_mixture_of_other_formulas": [{"formula": "TlI", "space_group": "Cmcm", "share_of_atoms": 0.4, "formation_energy_eV_per_atom": -0.724, "structure_is_from": "the Materials Project"}, {"formula": "Cs2PuI5", "space_group": "Pnma", "share_of_atoms": 0.4, "formation_energy_eV_per_atom": -1.646, "structure_is_from": "Alexandria"}, {"formula": "PuI3", "space_group": "Cmcm", "share_of_atoms": 0.2, "formation_energy_eV_per_atom": -1.414, "structure_is_from": "the Materials Project"}], "energy_above_that_mixture_meV_per_atom": 53}, "structure": {"cell": {"a": 8.71, "b": 8.97, "c": 12.502, "alpha": 93.29, "beta": 90.82, "gamma": 90.27}, "sites": [["Cs", "1a", 0, 0, 0], ["Cs", "1a", 0.4822, 0.5175, 0.5015], ["Tl", "1a", 0.4877, 0.9144, 0.3027], ["Tl", "1a", 0.4999, 0.9585, 0.7784], ["Tl", "1a", 0.9842, 0.466, 0.2783], ["Tl", "1a", 0.9918, 0.4013, 0.8079], ["Pu", "1a", 0.4934, 0.5595, 0.9761], ["Pu", "1a", 0.9909, 0.0689, 0.4765], ["I", "1a", 0.0787, 0.3997, 0.5445], ["I", "1a", 0.1659, 0.1227, 0.2664], ["I", "1a", 0.2239, 0.7053, 0.8514], ["I", "1a", 0.2868, 0.9055, 0.5423], ["I", "1a", 0.3299, 0.2586, 0.9147], ["I", "1a", 0.3556, 0.5625, 0.2031], ["I", "1a", 0.595, 0.8858, 0.042], ["I", "1a", 0.6736, 0.6072, 0.7666], ["I", "1a", 0.713, 0.2171, 0.3644], ["I", "1a", 0.7805, 0.3806, 0.0437], ["I", "1a", 0.8197, 0.7706, 0.4149], ["I", "1a", 0.8688, 0.0517, 0.7067]], "relaxed_in": "r²SCAN+rVV10", "before_relaxation": {"source": "a calculated one from the Alexandria database", "space_group": "R3", "cell": {"a": 8.764, "c": 23.642}, "sites": [["Cs", "3a", 0, 0, 0], ["Tl", "3a", 0, 0, 0.1933], ["Tl", "3a", 0, 0, 0.7112], ["Pu", "3a", 0, 0, 0.5173], ["I", "9b", 0.0469, 0.3649, 0.1104], ["I", "9b", 0.0806, 0.7085, 0.2681]]}}, "notes_on_the_results": {"notes": ["Its opposed spins lie so far apart that its lead over parallel ones probably comes from another filling of the orbitals, and not from their coupling, so the kind of order isn't decided.", "The crystal's relaxation began in space group R3 with 10 atoms in the primitive cell, and didn't keep that symmetry.", "Through their 6 I, Tl1 and Tl4 each share edges with 3 Pu, and corners with 6 Tl (Tl–I–Tl 114 to 154°). Through their 6 I, Tl2 and Tl3 each share a face with 1 Pu, and corners with 6 Tl (Tl–I–Tl 114 to 154°) and 3 Pu. Through its 6 I, each Pu shares a face with 1 Tl, edges with 3 Tl, and corners with 3 Tl. That count leaves out Cs.", "Its opposed Pu moments are equal, as in an antiferromagnet, and it counts as ferrimagnetic only because no symmetry relates their sites.", "The band gap is direct, at the zone-boundary point k = (0.5, 0, −0.5). Both edges of the gap belong to the spin of the negative moments. The valence bands are as high at Γ, to within 0.01 eV. The conduction bands are as low at the zone-boundary point k = (0, 0.5, 0), to within 0.01 eV. r²SCAN puts the filled 5f levels of plutonium too high and the empty ones too low, so the real gap may be much wider than r²SCAN's, as it was by 1.5 to 2 eV in our tests of three dioxides. Here k is in the reciprocal axes of the conventional cell.", "Spin–orbit coupling changes the gap by at most a third, and on average narrows the direct gaps by under a third of the least one, so the bands are taken not to be inverted by it. Its band edges weren't searched for again with spin–orbit coupling, so its gap with that may be too wide."]}, "run_times": {"relaxation_and_ground_state": ["The learned potential PET-OMat, first guess at the structure, which DFT may not use (10 atoms): 9 s on 4 vCPUs (Intel Xeon).", "r²SCAN+rVV10 single point (10 atoms, 25 k-points, spin-polarised): 2.9 min on 4 vCPUs (Intel Xeon).", "r²SCAN+rVV10 single point, 7 runs (spin-polarised): from 30 s (10 atoms, 50 k-points, light settings) to 9.0 min (20 atoms, 32 k-points, light settings) on 16 vCPUs (Intel Xeon), summing to 23 min.", "r²SCAN+rVV10 single point (20 atoms, 48 k-points, spin-polarised): 35 min on 32 vCPUs (Intel Xeon).", "r²SCAN+rVV10 relaxation, 4 runs (spin-polarised): from 2.6 min (10 atoms, 108 k-points, 2 steps) to 38 min (20 atoms, 54 k-points, 2 steps) on 16 vCPUs (Intel Xeon), summing to 53 min.", "r²SCAN+rVV10 relaxation, 2 runs (20 atoms, spin-polarised): 3.5 h (24 k-points, 22 steps) and 3.5 h (48 k-points, 11 steps) on 32 vCPUs (Intel Xeon).", "r²SCAN+rVV10 relaxation, with its SCF unconverged, 2 runs (20 atoms, spin-polarised): 7.3 min (24 k-points) and 37 min (48 k-points) on 16 vCPUs.", "r²SCAN+rVV10 single point, with its SCF unconverged (20 atoms, 48 k-points, spin-polarised): 31 min on 16 vCPUs (Intel Xeon).", "r²SCAN+rVV10 single point with band energies, 3 runs (20 atoms, spin-polarised): from 7.8 min (8 k-points, bands at 14 k-points) to 73 min (54 k-points, bands at 69 k-points) on 16 vCPUs (Intel Xeon), summing to 1.8 h.", "r²SCAN+rVV10+SOC single point with band energies, with its SCF unconverged (20 atoms, 8 k-points, bands at 14 k-points): 39 min on 16 vCPUs (Intel Xeon).", "r²SCAN+rVV10+SOC single point with band energies (20 atoms, 8 k-points, bands at 14 k-points): 53 min on 32 vCPUs (Intel Xeon).", "Together these used 352 vCPU-hours."]}}